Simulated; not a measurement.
{"formula": "Ca5In2P6", "space_group": "Pbam", "property": "refractive index and optical absorption", "method": {"name": "r²SCAN by independent particles, moved to HSE06's gap, without excitons, local fields, phonons or spin–orbit coupling", "program": "dft", "known_error": "In our tests on 54 crystals with direct gaps over 1.2 eV, it missed the refractive index measured below the gap by 3% on average, while Abbe numbers were about a quarter too high, and absorption near the edge was often only half the measured."}, "notes": ["Local fields, which are strong in a molecule or a molecular ion, would lower the index most along its bonds, and can halve the birefringence.", "The onsets share the error of HSE06's gap. In our tests on 150 semiconductors to which it gave 1 to 4 eV, HSE06 missed the measured gap by 0.3 eV on average, and was up to about 1 eV too narrow in ionic ones.", "Coordinates of k are in the reciprocal axes of the conventional cell."], "caution": "Some of these results are doubtful; see the notes after them.", "structure": {"cell": {"a": 11.22, "b": 13.04, "c": 4.158}, "sites": [["Ca", "2a", 0, 0, 0], ["Ca", "4g", 0.0883, 0.2528, 0], ["Ca", "4g", 0.1809, 0.5101, 0], ["In", "4h", 0.1667, 0.7154, 0.5], ["P", "4g", 0.1602, 0.826, 0], ["P", "4h", 0.0248, 0.4159, 0.5], ["P", "4h", 0.1518, 0.0991, 0.5]], "relaxed_in": "r²SCAN", "starting_structure": "a calculated one from the Alexandria database"}, "values": {"refractive_index_at_long_wavelengths": 2.97, "electronic_permittivity": 8.8, "refractive_index_at_589_nm": 3.57, "refractive_index_at_589_nm_by_polarisation": {"along a": 3.32, "along b": 3.98, "along c": 3.37}, "birefringence_at_long_wavelengths": 0.223, "birefringence_at_589_nm": 0.66, "abbe_number": null, "onset_of_direct_absorption_at_1_per_μm_eV": 1.83, "onset_above_band_gap_eV": 0.65, "onset_of_direct_absorption_at_10_per_μm_eV": 2.53, "direct_absorption_at_589_nm_per_μm": 4.8, "efficiency_of_an_ideal_solar_cell_0.5_μm_thick_by_direct_absorption_percent": 19.3}, "ground_state": {"method": "r²SCAN", "program": "dft", "energy_above_hull_meV_per_atom": 6, "magnetic_order": "none"}, "notes_on_the_results": {"notes": ["Every transition is moved up by 0.39 eV, which makes the least direct gap 1.18 eV, as in HSE06. That is also its band gap.", "The transition across r²SCAN's least direct gap, at a point near k = (0, 0.44, 0), is forbidden or nearly so: its Kane energy 2|p|²/m is under 0.01 eV. The first transition at that point whose mean Kane energy is 1 eV or more lies 0.94 eV higher.", "Direct absorption that is under 1 per μm, but can still matter in a thick piece, begins at the least direct gap of 1.18 eV.", "Some polarisation reaches 1 per μm at 1.47 eV, and at 1.86 eV all of them do, a spread of 0.38 eV. By axis, it is first reached at 1.86 eV along a, 1.84 eV along b and 1.47 eV along c.", "Up to 8 eV, the mean ε₂, smoothed by 0.1 eV, has a peak of 16 at 4.1 eV.", "Light of 589 nm lies above the direct gap, so the index there is the real part of a complex one, which we haven't tested and which can change fast with the wavelength. The mean index rises by 0.2916 from 656 to 486 nm, for an Abbe number of 8.8, which doesn't count, since the crystal absorbs at or near those wavelengths.", "Sunlight (AM1.5G) offers 41.0 mA/cm² above the band gap of 1.18 eV, of which a film 500 nm thick on a mirror, with no reflection at its front, absorbs 24.0. With only the radiative loss of a perfect absorber with that gap, a film's efficiency would be 19.3%.", "The remaining notes are on the crystal's structure and ground state.", "At its size, the gap in r²SCAN is typically 20 to 40% too narrow, by our tests, and can be under half the real one."]}, "run_times": {"this_property": ["HSE06 single point with band energies (26 atoms, 24 k-points, bands at 4 k-points): 42 s on 32 vCPUs (AMD EPYC).", "r²SCAN single point with independent-particle optics (26 atoms, 56 k-points, 28-point k-mesh for the optics, 268 bands, k·p interpolation between the k-points): 60 s on 16 vCPUs (AMD EPYC).", "r²SCAN single point with independent-particle optics (26 atoms, 56 k-points, 1 k-point for the optics, 88 empty bands): 24 s on 16 vCPUs (AMD EPYC).", "Together these used 45 vCPU-minutes."]}}